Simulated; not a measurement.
{"formula": "MgIrCuSn", "space_group": "F-43m", "property": "relaxed structure and formation energy", "method": {"name": "r²SCAN", "program": "our DFT code", "known_error": "On alloys and other crystals with few anions or none in our tests, it missed measured formation enthalpies by 0.05 eV per atom and volumes by 1.5% on average. Its competing phases and elements may have used any of our builds. Put on one zero, their energies agreed within 0.13 meV per atom in nine of ten, but about one magnetic run in fifty ended in another state."}, "notes": ["A learned potential took the relaxation's first steps, and DFT finished it. No distortion of lower symmetry was looked for, except any that an order of spins or orbitals brings, so the crystal may be unstable against one.", "The values with spin–orbit coupling rest on a further run, with no atom moved. All the others leave it out. In our tests on six compounds, our DFT code and VASP differed by 0.01 eV per atom on average in the coupling's effect on the formation energy.", "The hull is built from a list of measured and predicted phases of these elements, in the same method. Most of those were relaxed by a learned potential and then loosely by DFT, which in a few left the potential's cell as it was.", "In our tests the cohesive energies of 22 transition metals missed by 0.4 eV per atom on average, and a compound carries its elements' errors in proportion.", "The states at the Fermi level are averaged over about 0.1 eV.", "The formation energy is relative to hcp Mg, fcc Ir, fcc Cu and grey Sn.", "Our list of phases has no other structure of this formula, so none was compared.", "r²SCAN puts grey tin, the reference for Sn, about 0.1 eV per atom too far below white tin, the metal (against the real difference in Mehl et al., arXiv:2010.07168). So a metal's formation energy can be about 0.1 eV too high for each Sn atom, as our fit to measured intermetallics also finds, with a wide scatter. That changes its energy above the hull only where elemental Sn is a competing phase."], "caution": "Some of these results are doubtful; see the notes after them.", "structure": {"cell": {"a": 6.326}, "sites": [["Mg", "4a", 0, 0, 0], ["Ir", "4c", 0.25, 0.25, 0.25], ["Cu", "4d", 0.75, 0.75, 0.75], ["Sn", "4b", 0.5, 0.5, 0.5]], "relaxed_in": "r²SCAN", "before_relaxation": {"source": "a calculated one from the Alexandria database", "space_group": "I-4m2", "cell": {"a": 4.246, "c": 7.236}, "sites": [["Mg", "2a", 0, 0, 0], ["Ir", "2c", 0, 0.5, 0.25], ["Cu", "2d", 0, 0.5, 0.75], ["Sn", "2b", 0, 0, 0.5]]}}, "values": {"formation_energy_eV_per_atom": -0.199, "energy_above_hull_meV_per_atom": 106, "cohesive_energy_eV_per_atom": 4.2, "band_gap_eV": 0.0, "states_at_fermi_level_per_eV_per_atom": 0.38, "unenhanced_sommerfeld_coefficient_mJ_per_K2_per_mol_of_atoms": 0.89, "density_g_per_cm3": 10.46, "volume_Å3_per_atom": 15.82, "magnetic_order": "none", "formation_energy_with_spin_orbit_eV_per_atom": -0.183, "band_gap_with_spin_orbit_eV": 0.0, "states_at_fermi_level_with_spin_orbit_per_eV_per_atom": 0.39, "dimensions_of_bonding": 3, "is_polar": false, "nearest_neighbours_Å": {"Ir–Sn": 2.74, "Mg–Cu": 2.74, "Mg–Ir": 2.74}, "neighbours": {"Mg": "4 Ir at 2.74 Å, 4 Cu at 2.74 Å and 6 Sn at 3.16 Å", "Ir": "4 Sn at 2.74 Å, 4 Mg at 2.74 Å and 6 Cu at 3.16 Å", "Cu": "4 Mg at 2.74 Å, 4 Sn at 2.74 Å and 6 Ir at 3.16 Å", "Sn": "4 Ir at 2.74 Å, 4 Cu at 2.74 Å and 6 Mg at 3.16 Å"}, "lowest_mixture_of_other_formulas": [{"formula": "Mg2IrSn", "space_group": "P6_3/mmc", "share_of_atoms": 0.375, "formation_energy_eV_per_atom": -0.452, "structure_is_from": "OQMD"}, {"formula": "Cu", "share_of_atoms": 0.25}, {"formula": "IrSn2", "space_group": "Fm-3m", "share_of_atoms": 0.188, "formation_energy_eV_per_atom": -0.298, "structure_is_from": "the Materials Project"}, {"formula": "Mg2Ir3Sn", "space_group": "P-3m1", "share_of_atoms": 0.188, "formation_energy_eV_per_atom": -0.427, "structure_is_by_analogy": true}], "energy_above_that_mixture_meV_per_atom": 106}, "notes_on_the_results": {"notes": ["The crystal's relaxation moved far from the starting structure.", "The crystal's relaxation began in space group I-4m2 with 4 atoms in the primitive cell, and ended within 0.03 Å of the higher symmetry of space group F-43m.", "No lower state came from starting with parallel or opposed spins."]}, "run_times": {"relaxation_and_ground_state": ["The learned potential PET-MAD, first guess at the structure, which DFT may not use (4 atoms): 11 s on 4 vCPUs (Intel Xeon).", "Our DFT code, r²SCAN single point, 8 runs: from 5 s (4 atoms, 8×8×8 k-mesh, light settings) to 24 s (8 atoms, 256 k-points, spin-polarised, light settings) on 4 vCPUs, summing to 99 s.", "Our DFT code, r²SCAN relaxation, 2 runs (4 atoms, 600 k-points): 10 s (4 steps) and 18 s (11 steps) on 4 vCPUs (AMD EPYC).", "Our DFT code, r²SCAN relaxation (4 atoms, 15×15×15 k-mesh, 6 steps): 10 s on 16 vCPUs (AMD EPYC).", "Our DFT code, r²SCAN single point with band energies (4 atoms, 9×9×9 k-mesh, bands at 307 k-points): 14 s on 4 vCPUs (AMD EPYC).", "Our DFT code, r²SCAN single point with density of states (4 atoms, 13×13×13 k-mesh): 16 s on 4 vCPUs (AMD EPYC).", "Our DFT code, r²SCAN+SOC single point with density of states (4 atoms, 13×13×13 k-mesh): 33 s on 16 vCPUs (Intel Xeon).", "Together these used 23 vCPU-minutes."]}}